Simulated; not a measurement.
{"formula": "RbH2PO4", "space_group": "I-42d", "property": "relaxed structure and ground state", "method": {"name": "optB88-vdW", "program": "VASP 6.6.1", "in_general": "The crystal is relaxed with density functional theory in VASP, a plane-wave PAW code, using optB88-vdW, a nonlocal van der Waals functional, with spin. DFT starts from a learned potential's guess (PET-MAD or PET-OMat) where that lies near the starting structure, and from the starting structure too where the guess goes far. A few collinear magnetic orders are tried wherever a moment survives, and the relaxation keeps the starting symmetry unless such an order lowers it. All this is at 0 K, for perfectly ordered crystals, without zero-point energy, spin–orbit coupling or a Hubbard U. VASP gives the energies, forces and stresses, and our own optimiser moves the atoms and the cell, with the stress corrected for the finite cutoff.", "caveats": ["In the real crystal, the H of each of the shortest hydrogen bonds lies in one of two places at random. Here it lies midway between them."]}, "structure": {"cell": {"a": 7.547, "c": 7.25}, "sites": [["Rb", "4a", 0, 0, 0], ["H", "8d", 0.3599, 0.25, 0.125], ["P", "4b", 0, 0, 0.5], ["O", "16e", 0.0898, 0.6441, 0.872]], "relaxed_in": "optB88-vdW", "starting_structure": "a calculated one from the Materials Project", "before_relaxation": {"space_group": "I-42d", "cell": {"a": 7.63, "c": 7.481}, "sites": [["Rb", "4a", 0, 0, 0], ["H", "8d", 0.3651, 0.25, 0.125], ["P", "4b", 0, 0, 0.5], ["O", "16e", 0.0918, 0.6406, 0.8681]]}}, "values": {"volume_Å3_per_atom": 12.9, "density_g_per_cm3": 2.93, "formation_energy_eV_per_atom": -1.917, "band_gap_eV": 5.54, "least_direct_gap_eV": 5.59, "magnetic_order": "none"}, "notes_on_the_results": {"notes": ["Relaxed RbH₂PO₄: space group I-42d, 16 atoms in the primitive cell, 12.90 Å³ per atom, 2.93 g/cm³", "Neighbours: Rb has 8 O (4 at 2.92 and 4 at 3.03 Å). H has 2 O at 1.21 Å (177° apart). P has 4 O at 1.56 Å. O has 1 H at 1.21 Å, 1 P at 1.56 Å and 2 Rb at 2.92 and 3.03 Å.", "Formation energy: −1.917 eV per atom, from bcc Rb (space group Im-3m), H₂ molecules, black P (space group Cmce; measured enthalpies start from red P or else from white P, which lies higher) and O₂ molecules.", "Magnetism: no moments survive from a start with parallel spins.", "Band gap (optB88-vdW): 5.54 eV, indirect, from a point near k = (0.31, 0.31, 0) to Γ. The least direct gap is 5.59 eV, at Γ. Here k is in the reciprocal axes of the conventional cell."]}, "run_times": {"this_calculation": ["The learned potential PET-MAD, first guess at the structure, which DFT may not use (16 atoms): 11 s on 4 vCPUs (AMD EPYC).", "VASP, optB88-vdW single point, 2 runs (16 atoms): 28 s (3×3×3 k-mesh, spin-polarised, light settings) and 37 s (5×5×5 k-mesh) on 32 vCPUs (Intel Xeon).", "The learned potential PET-OMat, finite-difference Hessian to precondition DFT's relaxation (16 atoms): 9 s on 4 vCPUs (Intel Xeon).", "VASP, optB88-vdW relaxation (16 atoms, 3×3×3 k-mesh, 3 steps): 58 s on 32 vCPUs (AMD EPYC).", "VASP, optB88-vdW single point with band energies (16 atoms, 45 k-points, bands at 54 k-points): 59 s on 32 vCPUs (Intel Xeon).", "Together these used 98 vCPU-minutes."]}}